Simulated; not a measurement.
{"title": "A matched pair for the selective deposition of Mo: MoCl₅, with hexyne as the inhibitor, on TiSi₂(001) and on SiO₂", "precursor": "MoCl₅ [molybdenum pentachloride]", "inhibitor": "hexyne [3-hexyne]", "co-reactant": "H₂ [hydrogen]", "series": ["Selective deposition: MoCl₅ [molybdenum pentachloride], after hexyne [3-hexyne], on two surfaces. The first is each member in turn, and the second is amorphous SiO₂ with 4.1 OH per nm²", "Selective deposition: MoCl₅ [molybdenum pentachloride], after each inhibitor, on two surfaces. The first is bare C54-TiSi₂(001), and the second is amorphous SiO₂ with 4.1 OH per nm²"], "method": "Plane-wave PAW DFT, on periodic slabs. Learned potentials quenched any glass and proposed the poses and paths, and r²SCAN+rVV10 refined the lowest, so it gives the structures, bond lengths and charges. The other functionals' energies are single points on those structures, with hybrids only where the slab has a gap. A lower pose or path may exist, and only a few sorts of first reaction were searched. On a layer those were up to three sorts at what is left of the surface, and one attack on the inhibitor.", "known_errors": "Such calculations failed our test of whether they predict a measured selectivity. A kinetic rule, which we fixed beforehand, turned their energies into a call of growth on one surface, on the other, or with no selectivity. It was right for 22 of 50 published cases (44%), where always saying “no selectivity” is right for 25. Of the 25 selective cases it got 6 and had 3 backwards, and it called 9 of the other 25 selective. Where all the functionals agreed it was right for 19 of 38. On 24 further cases it got 11, as does that same guess. This tests the slabs, the energies and that rule together, and says nothing of any one energy's accuracy. The simpler comparisons of rates that are given here weren't tested themselves, and neither they nor the methods' agreement should be read as a forecast of whether or where a film grows. Each surface is one small, ideal patch, which is taken to stay as it is. A rate is that of the most reactive site that was found, however scarce, so a face with few such sites can seem as reactive as one with many. Steps, grain boundaries, dirt, later reactions, the precursor's decomposition in the gas and the growth of nuclei are left out, so a ratio of first steps' rates isn't a film's selectivity. This method's transition states missed our check against measurements: r²SCAN+rVV10 put 18 of 19, mostly of small molecules on silicon and metals, lower against the gas than experiments do, and was off by 0.38 eV on average (76% of their mean size, or 3.7 decades in a rate at 250 °C), and rev-vdW-DF2 by 0.30 eV (59%). A second check judged r²SCAN+rVV10's mean errors by pass marks that we fixed beforehand. Its measurements are mostly of small molecules, and its desorptions mostly of weakly bound ones, near 200 K. The 55 free-energy barriers to desorption from metals were 22% off, mostly too high, which passes, but is no better than guessing one value for all (rev-vdW-DF2 was 30% off, mostly too low, and misses). Without Au and Ag r²SCAN+rVV10's error is 32%, which would miss. The 31 on bare oxides and graphite were 18% off, which passes (rev-vdW-DF2 was 29% off, and misses). The 20 prefactors of desorption were 1.5 decades off, mostly too high, which only just passes, but is no better than guessing one value for all. The 16 free-energy barriers to a first reaction on metals were 26% off, mostly too low, which misses (rev-vdW-DF2 was 26% off, mostly too low, and misses). The 14 free-energy barriers to a layer's decomposition on metals were 51% off, mostly too high, which misses, and is no better than guessing one value for all (rev-vdW-DF2 was 50% off, and misses). The worst was four times too high, in a perfect layer that left its fragments no free site, and 3 more layers gave no value. The 10 chances that a precursor reacts at a collision were 4.2 decades off, too high in 8, which misses, and is no better than guessing one value for all (rev-vdW-DF2 was 4.0 decades off, too high in 8, and misses). About half of those references are our estimates from the dose that saturates a face, whereas the calculation is for its best site. The 12 chances that H₂ or CH₄ reacts at a collision with a metal were 1.6 decades off, too high in 12, which passes (rev-vdW-DF2 was 1.0 decades off, too high in 10, and passes). The 43 full layers' densities were 27% off, which misses. On metals the outcome was right for 42 of 43 molecules that react on heating, and 18 of 27 that leave whole, which misses. Another 5 of its slowest cases hadn't ended. No rate was checked for a precursor of Mo, Ru or Hf, on a native oxide, or for any precursor on a layer. The TiSi₂(001) slab isn't in its lowest form. The values here count from the slab as it was prepared, unless they say otherwise. We didn't test whether a state has taken a lower form. The SiO₂ slab isn't in its lowest form. The values here count from the slab as it was prepared, unless they say otherwise.", "definitions": "Energies are electronic ones, in eV, with no zero-point term. A binding energy, a top and a reaction energy count from the surface and the molecule apart, and are negative where they lie lower. A reaction's top is its highest saddle, or what stands in for one, and its products may lie higher still. Its barrier is that top above the whole molecule's bound state, as it's given. No barrier was searched between that state and the gas or a path's start, so the desorption barrier is taken as the binding's size. A reaction's values are those of the site where its path was followed, and its product may lie lower at another. A table of the fastest reaction's rates takes each method's own fastest at each temperature. But on a layer each reaction's way in from the gas was followed too, and gives the top where it's the harder step. A layer's loss counts from the intact layer, with any co-reactant apart. It's that of one of the better-held molecules, so a weaker one may go sooner, and the last ones later. A method that has no value for it is given r²SCAN+rVV10's in the fates. Those and the uptakes are a freshly dosed layer's, before any co-reactant. A star marks what is bound to the surface, and ·H a molecule or ligand that has taken up a hydrogen.", "rates": {"about": "Rates are by transition-state theory, from each named method's energies on r²SCAN+rVV10's structures, with a value for each temperature. The spread is the range of the methods' logarithms. rev-vdW-DF2 and optB88-vdW are close kin, so their agreement shows little. Gases are ideal, with their translation, rigid rotation, symmetry number and spin. Calculated vibrations are r²SCAN+rVV10's harmonic ones, of the whole molecule and of the surface's light atoms that it engages. A small imaginary one counts as real, and any under 50 cm⁻¹ is raised to that. Estimated vibrations come from a rule of ours, which turns a gas's rigid motions into soft vibrations and is fitted to calculated ones, so their prefactors are only typical ones. On 919 calculated states, most of them outside that fit, it misses the free energy's thermal part by 12% on average (about 13-fold in a rate at 280 °C), and by far more with bulky ligands, so it's shifted to match a like calculated state where there is one. Every site is taken to cover 0.2 nm², to match the calculated one, to ignore its neighbours and to trap each molecule that strikes it while it's empty. Desorption follows from that by detailed balance. “At once” marks a constant over kT/h, about 10¹³ s⁻¹, where this theory fails and no spread is given. A reaction's rate is how fast an unreacted site is converted for good, if that were its only reaction. A product can fall back until its by-product leaves, or until a further step uses it up, which is assumed to take a second. Only the time that a site spends unreacted is counted, so a rate can exceed that step's. A layer's group that leaves as a molecule counts as lost only once it's in the gas. An H atom that splits off an arriving molecule on a metal is assumed not to return. The rate includes the wait for a molecule, so it can't exceed the collisions, and methods that all reach that limit may still differ on the barrier. Tunnelling, other conformers and a weakly bound molecule's free gliding are left out, so the spread isn't the whole error. These are single steps on an ideal face, and not rates of growth.", "celsius": [250, 400, 550], "pressures_Pa": {"precursor": 10, "inhibitor": 100, "co-reactant": 100}}, "surfaces": {"TiSi₂(001)": {"is": "bare C54-TiSi₂(001)", "note": "This four-layer slab takes a slight (2×1) distortion, which is calculated and not a measured one.", "work_function_eV": {"r²SCAN+rVV10": 3.84}}, "SiO₂": {"is": "amorphous SiO₂ with 4.1 OH per nm²", "note": "This is one patch of 1.5 nm² of one glass, whose sites differ from each other and from other patches'. It has strained small rings, and hollows about 5 Å deep.", "slab's_band_edges_from_the_vacuum_eV": {"r²SCAN+rVV10": {"highest_filled": -8.15, "lowest_empty": -1.93}, "HSE06-D3(BJ)": {"highest_filled": -9.09, "lowest_empty": -1.75}}}}, "precursor_on_the_clean_surfaces": {"TiSi₂(001)": {"cell": "1.57 nm², 96 atoms before the gas, 3×3 k-points and 510 eV", "whole_molecule": {"shortest_distances_Å": {"its Mo to the face's Si": 2.5, "its Cl to the face's Ti": 2.34, "its Cl to the face's Si": 2.71}, "its_most_stretched_bond": "Mo–Cl, by 15%", "bader_charge_of_the_bound_molecule_e": -1.87, "binding_energy_eV": {"r²SCAN+rVV10": -7.48, "rev-vdW-DF2": -7.02, "optB88-vdW": -7.0, "spread": "0.48 eV (6%)"}, "vibrations": "calculated", "desorption": {"log10_prefactor_per_second_at_400_C": 18.8, "log10_rate_constant_per_second": {"r²SCAN+rVV10": [-51.9, -36.1, -26.2], "rev-vdW-DF2": [-47.4, -32.6, -23.3], "optB88-vdW": [-47.2, -32.5, -23.2], "spread": [4.7, 3.6, 3.0]}}}, "fastest_reaction_by_r²SCAN+rVV10_at_400_C": {"equation": "MoCl₅ → MoCl₃* + Cl* + Cl*, in which further bonds part too", "sort": "scission of its Mo–Cl bond", "lengths_at_its_top_Å": {"Mo–Cl, parting": 3.35}, "bader_charge_of_the_gas's_atoms_at_its_end_e": -2.12, "barrier_eV": {"r²SCAN+rVV10": 0.23, "rev-vdW-DF2": 0.21, "optB88-vdW": 0.2, "spread": "0.03 eV (13%)"}, "top_eV": {"r²SCAN+rVV10": -7.25, "rev-vdW-DF2": -6.8, "optB88-vdW": -6.8, "spread": "0.45 eV (6%)"}, "reaction_energy_eV": {"r²SCAN+rVV10": -7.87, "rev-vdW-DF2": -7.39, "optB88-vdW": -7.43, "spread": "0.48 eV (6%)"}, "vibrations": "calculated", "log10_prefactor_per_second_at_400_C": 12.6, "notes_on_the_results": {"doubts": ["Bonds other than its own changed too, and the energies include that."]}}, "log10_rate_of_the_fastest_reaction_per_site_per_second": {"r²SCAN+rVV10": [4.1, 3.9, 3.6], "rev-vdW-DF2": [4.1, 3.8, 3.5], "optB88-vdW": [4.1, 4.0, 3.7], "spread": [0.0, 0.2, 0.2]}}, "SiO₂": {"cell": "1.45 nm², 101 atoms before the gas, 1×1 k-points and 540 eV", "whole_molecule": {"shortest_distances_Å": {"its Mo to the face's O": 2.28, "its Cl to the face's H": 2.11}, "bader_charge_of_the_bound_molecule_e": -0.04, "binding_energy_eV": {"r²SCAN+rVV10": -1.08, "rev-vdW-DF2": -0.9, "optB88-vdW": -1.18, "HSE06-D3(BJ)": -1.15, "spread": "0.28 eV (26%)"}, "vibrations": "calculated", "desorption": {"log10_prefactor_per_second_at_400_C": 17.6, "log10_rate_constant_per_second": {"r²SCAN+rVV10": [8.3, 10.4, 11.7], "rev-vdW-DF2": [10.0, 11.7, 12.8], "optB88-vdW": [7.4, 9.7, 11.1], "HSE06-D3(BJ)": [7.6, 9.9, 11.3], "spread": [2.6, 2.0, 1.7]}}}, "fastest_reaction_by_r²SCAN+rVV10_at_400_C": {"equation": "O–H* + MoCl₅ → O–MoCl₄* + HCl", "doubts": ["Some of these results are doubtful; see the notes after them."], "sort": "exchange of its Cl with the face's O–H", "lengths_at_its_top_Å": {"O–H, parting": 1.83, "H–Cl, forming": 1.31, "Mo–O, forming": 1.96}, "barrier_eV": {"r²SCAN+rVV10": 0.66, "rev-vdW-DF2": 0.6, "optB88-vdW": 0.56, "HSE06-D3(BJ)": 0.64, "spread": "0.10 eV (15%)"}, "top_eV": {"r²SCAN+rVV10": -0.41, "rev-vdW-DF2": -0.31, "optB88-vdW": -0.62, "HSE06-D3(BJ)": -0.51, "spread": "0.31 eV (76%)"}, "reaction_energy_with_the_by_product_in_the_gas_eV": {"r²SCAN+rVV10": -0.2, "rev-vdW-DF2": -0.15, "optB88-vdW": -0.4, "HSE06-D3(BJ)": -0.35, "spread": "0.25 eV (125%)"}, "the_same_with_the_product_settled_to_a_lower_form_which_the_rates_do_not_use_eV": {"r²SCAN+rVV10": -0.67, "rev-vdW-DF2": -0.5, "optB88-vdW": -0.65, "HSE06-D3(BJ)": -0.72, "spread": "0.22 eV (33%)"}, "desorption_barrier_of_the_by_product_eV": {"r²SCAN+rVV10": 0.34, "rev-vdW-DF2": 0.31, "optB88-vdW": 0.4, "HSE06-D3(BJ)": 0.37, "spread": "0.09 eV (26%)"}, "vibrations": "calculated", "log10_prefactor_per_second_at_400_C": 13.3, "notes_on_the_results": {"doubts": ["Another proposed path, which might be lower, came to nothing in DFT."]}}, "log10_rate_of_the_fastest_reaction_per_site_per_second": {"r²SCAN+rVV10": [3.1, 2.3, 1.8], "rev-vdW-DF2": [2.2, 1.6, 1.2], "optB88-vdW": [4.1, 3.7, 3.1], "HSE06-D3(BJ)": [3.8, 3.0, 2.4], "spread": [1.9, 2.1, 1.9]}, "other_reactions": [{"equation": "MoCl₅ → MoCl₄* + Cl*", "no_result": "DFT followed it, but its top, its product or its rate was unsound, so its values are left out. As calculated it wasn't clearly faster than those that are given, though it might be."}]}}, "inhibitor_on_the_clean_surfaces": {"TiSi₂(001)": {"cell": "1.57 nm², 96 atoms before the gas, 3×3 k-points and 510 eV", "doubts": ["Some of these results are doubtful; see the notes after them."], "whole_molecule": {"shortest_distances_Å": {"its C to the face's Si": 1.88, "its C to the face's Ti": 2.17}, "its_most_stretched_bond": "C–C, by 22%", "bader_charge_of_the_bound_molecule_e": -2.09, "binding_energy_eV": {"r²SCAN+rVV10": -3.01, "rev-vdW-DF2": -2.8, "optB88-vdW": -2.72, "spread": "0.29 eV (10%)"}, "vibrations": "calculated", "desorption": {"log10_prefactor_per_second_at_400_C": 19.7, "log10_rate_constant_per_second": {"r²SCAN+rVV10": [-8.9, -2.5, 1.5], "rev-vdW-DF2": [-7.0, -1.0, 2.7], "optB88-vdW": [-6.1, -0.4, 3.3], "spread": [2.8, 2.1, 1.8]}}}, "fastest_reaction_by_r²SCAN+rVV10_at_400_C": {"equation": "hexyne → C₆H₉* + H*, by C–H scission", "doubts": ["Some of these results are doubtful; see the notes after them."], "sort": "scission of one of its C–H bonds", "lengths_at_its_top_Å": {"C–H, parting": 1.76}, "bader_charge_of_the_gas's_atoms_at_its_end_e": -2.68, "barrier_eV": {"r²SCAN+rVV10": 0.68, "rev-vdW-DF2": 0.62, "optB88-vdW": 0.62, "spread": "0.06 eV (9%)"}, "top_eV": {"r²SCAN+rVV10": -2.33, "rev-vdW-DF2": -2.19, "optB88-vdW": -2.09, "spread": "0.24 eV (10%)"}, "reaction_energy_eV": {"r²SCAN+rVV10": -2.68, "rev-vdW-DF2": -2.51, "optB88-vdW": -2.45, "spread": "0.23 eV (9%)"}, "vibrations": "calculated", "log10_prefactor_per_second_at_400_C": 13.1, "notes_on_the_results": {"doubts": ["By r²SCAN+rVV10 at 400 °C its H could return within a second, so its rate holds only if that H is carried off."]}}, "log10_rate_of_the_fastest_reaction_per_site_per_second": {"r²SCAN+rVV10": [5.4, 5.4, 5.3], "rev-vdW-DF2": [5.4, 5.4, 5.3], "optB88-vdW": [5.4, 5.4, 5.3], "spread": [0.0, 0.0, 0.0]}, "notes_on_the_results": {"doubts": ["The bound molecule has a bond far longer than in the gas (C–C, by 22%), so it's only loosely called whole."]}}}, "inhibitor_layers": {"TiSi₂(001)": {"form": "a layer of C₆H₉ and H from hexyne, held by C–Si and C–Ti bonds (hexyne → C₆H₉* + H*)", "molecules_in_the_cell": 4, "molecules_per_nm2": 2.6, "height_Å": 4.3, "bonds_to_the_face": {"C–Ti": {"for_each_molecule": 3.8, "mean_Å": 2.41}, "C–Si": {"for_each_molecule": 2.5, "mean_Å": 1.98}}, "share_of_the_face_hidden_from_above": 0.89, "widest_opening_from_above_Å": 1.8, "widest_opening_with_one_missing_Å": 4.8, "energy_of_adding_the_first_eV": {"r²SCAN+rVV10": -2.65, "rev-vdW-DF2": -2.52, "optB88-vdW": -2.46, "spread": "0.19 eV (7%)"}, "loss_by_H₂": {"equation": "C₆H₉* + H₂ → hexyne + H*", "top_eV": {"r²SCAN+rVV10": 0.48, "rev-vdW-DF2": 0.5, "optB88-vdW": 0.56, "spread": "0.08 eV (17%)"}, "note": "In r²SCAN+rVV10 its top is crossed far faster than this, and the rate is set by the escape of what leaves.", "reaction_energy_with_the_by_product_adsorbed_eV": {"r²SCAN+rVV10": -0.39, "rev-vdW-DF2": -0.29, "optB88-vdW": -0.28, "spread": "0.11 eV (28%)"}, "reaction_energy_with_the_by_product_in_the_gas_eV": {"r²SCAN+rVV10": 1.75, "rev-vdW-DF2": 1.7, "optB88-vdW": 1.8, "spread": "0.10 eV (6%)"}, "vibrations": "calculated", "log10_rate_per_molecule_per_second": {"r²SCAN+rVV10": [-7.5, -3.6, -1.2], "rev-vdW-DF2": [-7.1, -3.3, -1.1], "optB88-vdW": [-8.0, -4.0, -1.6], "spread": [0.9, 0.7, 0.5]}, "notes_on_the_results": {"doubts": ["Bonds other than its own changed too, and the energies include that."]}}}, "SiO₂": {"form": "a layer of C₆H₁₁ from hexyne, held by C–O bonds, in place of some of the face's H (hexyne + H* → C₆H₁₁*)", "doubts": ["Some of these results are doubtful; see the notes after them."], "molecules_in_the_cell": 5, "molecules_per_nm2": 3.4, "height_Å": 4.4, "bonds_to_the_face": {"C–O": {"for_each_molecule": 1.0, "mean_Å": 1.39}}, "share_of_the_face_hidden_from_above": 0.94, "widest_opening_from_above_Å": 1.2, "widest_opening_with_one_missing_Å": 4.1, "face's_protons_left_in_the_cell": {"O–H": 1}, "energy_of_adding_the_first_eV": {"r²SCAN+rVV10": -1.68, "rev-vdW-DF2": -1.61, "optB88-vdW": -1.79, "HSE06-D3(BJ)": -1.78, "ωB97M-V": -1.64, "spread": "0.18 eV (11%)"}, "notes_on_the_results": {"doubts": ["By r²SCAN+rVV10 this form wouldn't be taken up in 100 s at 100 Pa and then stay for a second, between 100 and 300 °C, so the layer may not form.", "The layer with a hole lies 0.3 eV above the best packing of as many molecules, and one of its face's atoms is 1.6 Å from its place on the clean face. So the hole may be more reactive than a site that was never filled."]}}}, "precursor_on_a_full_layer": {"SiO₂": "It wasn't calculated, since this layer isn't shown to stay at any of these temperatures, by any of the methods."}, "precursor_on_a_layer_with_one_molecule_missing": {"TiSi₂(001)": {"cell": "1.57 nm², with 144 atoms in the slab and its layer, 2×2 k-points and a cutoff of 510 eV", "whole_molecule": {"shortest_distances_Å": {"its Mo to the face's Si": 2.47, "its Cl to the face's Ti": 2.38}, "height_of_its_Mo_above_the_undisturbed_layer's_highest_heavy_atom_Å": -1.5, "bader_charge_of_the_bound_molecule_e": -1.91, "binding_energy_eV": {"r²SCAN+rVV10": -6.09, "rev-vdW-DF2": -5.78, "optB88-vdW": -5.81, "spread": "0.31 eV (5%)"}, "vibrations": "estimated", "desorption": {"log10_prefactor_per_second_at_400_C": 19.4, "log10_rate_constant_per_second": {"r²SCAN+rVV10": [-38.5, -25.6, -17.4], "rev-vdW-DF2": [-35.5, -23.3, -15.5], "optB88-vdW": [-35.8, -23.5, -15.7], "spread": [3.0, 2.3, 1.9]}}}, "reactions": "No further reaction was searched, since in the learned potential the precursor reacts freely with the face itself. The products of scission of its Mo–Cl bond didn't keep their bonds as DFT relaxed them."}, "SiO₂": "It wasn't calculated, since this layer isn't shown to stay at any of these temperatures, by any of the methods."}, "run_times": {"about": "Measured hours of all the calculations that this pair draws on, most of which other records share. A card is a GPU.", "programs": ["dft", "dft", "PET-MAD-S 1.6.0", "simple-dftd3 1.7"], "r²SCAN+rVV10": {"core_hours": 1161.86}, "rev-vdW-DF2": {"core_hours": 84.21}, "optB88-vdW": {"core_hours": 100.33}, "HSE06-D3(BJ)": {"core_hours": 1.56, "card_hours": 0.15}, "ωB97M-V": {"core_hours": 0.7, "card_hours": 0.16}, "searches, and other runs": {"core_hours": 372.97, "card_hours": 0.16}}}